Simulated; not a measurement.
{"formula": "Sr4Sn5Ge2", "space_group": "P2/m", "property": "electric field gradients and quadrupole couplings", "method": {"name": "r²SCAN", "program": "dft", "known_error": "In our tests on 74 crystals, 83 quadrupole couplings of various elements lay typically 10% from the measured ones, and within 25% four times in five, though small ones can be far off."}, "notes": ["The gradients are for atoms at rest. Vzz is the tensor's principal value of largest size. A coupling is the size of eQVzz/h, for the isotope's tabulated quadrupole moment Q (Stone, IAEA, INDC(NDS)-0833, 2021). A site's number counts its element's sites in the structure's order.", "Spin–orbit coupling is left out, which can move the gradients at and beside Sn. In our tests it moved some heavy elements' by next to nothing, and Bi's in Bi₂Se₃ by over half."], "caution": "Some of these results are doubtful; see the notes after them.", "structure": {"cell": {"a": 7.751, "b": 4.841, "c": 8.935, "beta": 91.24}, "sites": [["Sr", "2m", 0.2554, 0, 0.6088], ["Sr", "2m", 0.2809, 0, 0.1368], ["Sn", "1b", 0, 0.5, 0], ["Sn", "2n", 0.0676, 0.5, 0.3461], ["Sn", "2n", 0.3734, 0.5, 0.8726], ["Ge", "2n", 0.4199, 0.5, 0.3765]], "relaxed_in": "r²SCAN", "starting_structure": "a calculated one from the Alexandria database"}, "values": {"sites": {"Sr1": {"Vzz_1e21_V_per_m2": -1.09, "asymmetry": 0.58, "isotope": "87Sr", "quadrupole_coupling_size_MHz": 8.01, "highest_NQR_line_MHz": 1.3}, "Sr2": {"Vzz_1e21_V_per_m2": -0.4, "asymmetry": 0.49, "isotope": "87Sr", "quadrupole_coupling_size_MHz": 2.94, "highest_NQR_line_MHz": 0.48}, "Sn1": {"Vzz_1e21_V_per_m2": 25.4, "asymmetry": 0.76}, "Sn2": {"Vzz_1e21_V_per_m2": -16.7, "asymmetry": 0.35}, "Sn3": {"Vzz_1e21_V_per_m2": -18.6, "asymmetry": 0.39}, "Ge": {"Vzz_1e21_V_per_m2": -8.4, "asymmetry": 0.12, "Vzz_axis": "along b", "isotope": "73Ge", "quadrupole_coupling_size_MHz": 39.8, "highest_NQR_line_MHz": 6.63}}}, "ground_state": {"method": "r²SCAN", "program": "dft", "energy_above_hull_meV_per_atom": 54, "magnetic_order": "none"}, "notes_on_the_results": {"notes": ["By Löwdin's projections, Ge's p orbital along the axis of Vzz holds 1.15 electrons, and the two across it 0.88 each on average. These counts move charge from anions to cations, so they compare only between sites with like neighbours, and to about 0.03 electron. In our tests such counts followed large changes of a gradient, but not always those of about 10%.", "At Sr1, Sr2, Sn1, Sn2 and Sn3, a coarser mesh of k-points may change the gradient by up to a quarter, or by 0.04 × 10²¹ V/m² where it is small."]}, "run_times": {"this_property": ["r²SCAN single point with electric field gradients, 2 runs (11 atoms): 24 s (540 k-points) and 26 s (280 k-points) on 16 vCPUs.", "r²SCAN single point (11 atoms, 280 k-points): 19 s on 16 vCPUs (AMD EPYC).", "Together these used 18 vCPU-minutes."]}}